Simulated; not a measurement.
{"formula": "WS2", "space_group": "R3m", "property": "point defect", "of": {"defect": "Tb on W's site"}, "method": {"name": "HSE06 supercell at one k-point, with the atoms held where r²SCAN+rVV10 left them after a search in PBEsol, and corrected for its size, with the 4f electrons of Tb held in the core, as many as Tb³⁺ has", "program": "VASP 6.6.1, with our DFT code for the band gap and the permittivities, our DFT code for the step to the valence-band top, and pydefect 0.10.1 for the correction", "known_error": "This sort of defect wasn't checked systematically, but donors' levels deeper than 0.1 eV were 0.3 eV from measured ones on average, and anion vacancies' 0.5 eV; any level at which the 4f shell of Tb gains or loses an electron is missing, and so is any charge that needs one. Any check of this hybrid's levels against measurement, here or in the notes, used r²SCAN's step from the supercell's highest filled level to the valence-band top. None was repeated with the hybrid's own step, which is used here. That step is calculated in our DFT code, and is taken to be the same in VASP."}, "notes": ["Charges from +1 to −1 were calculated, in a supercell of 48 atoms whose images lie 9.6 Å apart. There, at one mean-value k-point, away from Γ, VASP relaxed nine defect structures with PBEsol, and then, with r²SCAN+rVV10, the best at each charge that the defect held. A relaxation stops, often at its first step in the second functional, once it is predicted to gain under 4 meV more in the first or 8 meV in the second, and that gain is counted. One that runs out of steps may have up to 50 meV left. The size correction (after Kumagai and Oba) uses a static permittivity of 5.5 to 13.4 by axis.", "No charge more negative than −1 was calculated, though it may reach one, so a level may be missing. This Tb has three valence electrons fewer than the W that it replaces, so the defect could take electrons as far as a charge of −3, and may well have further acceptor levels. Only the nearest neighbours are listed, so longer bonds may be left out.", "The remaining notes are on the crystal's structure and ground state.", "The gap in r²SCAN+rVV10 is typically 20 to 30% too narrow, by our tests.", "With spin–orbit coupling a gap in r²SCAN+rVV10 is usually too narrow, so it needn't be nearer the real one than the gap without."], "caution": "Some of these results are doubtful; see the notes after them.", "values": {"host_band_gap_eV": 1.61, "stable_charges": [0, -1], "further_charges_may_be_stable": true, "transition_levels": [{"charges": "0/-1", "above_valence_band_eV": null, "below_conduction_band_eV": null}]}, "structure": {"cell": {"a": 3.172, "c": 18.714}, "sites": [["W", "3a", 0, 0, 0], ["S", "3a", 0, 0, 0.2499], ["S", "3a", 0, 0, 0.4168]], "relaxed_in": "r²SCAN+rVV10", "starting_structure": "a measured one from the Crystallography Open Database"}, "ground_state": {"method": "r²SCAN+rVV10", "program": "our DFT code", "energy_above_hull_meV_per_atom": 0, "magnetic_order": "none"}, "notes_on_the_results": {"notes": ["VASP then ran HSE06 on two of the defect's structures and on the perfect cell, with the atoms held. Those are the states that were stable in r²SCAN or might become so, and the hybrid hasn't tested any other charge. The valence-band top is the perfect cell's highest level, moved by HSE06's own step from its k-point to the true top, and the gap of 1.6 eV is HSE06's by our DFT code. These values leave out spin–orbit coupling, which narrows the ground state's gap by 0.13 eV. The step from the perfect cell's highest filled level to the valence-band top is 0.62 eV, by two HSE06 runs in our DFT code on r²SCAN+rVV10's structures: the perfect supercell at its one k-point, and the crystal's own cell on a k-mesh. Having only one k-point shifts that level, usually downwards through the exact exchange, and counting the step from it cancels that error.", "A carrier is widely spread in the hybrid. In so small a cell its exchange with itself and the size correction then make its level too deep, so that isn't settled. In our tests such acceptors came out 0.15 to 0.35 eV deeper than measured.", "As the Fermi level rises through the gap, the defect's charge goes from 0 to −1. (0/−1) isn't settled, and came out 0.01 eV above the valence-band top and 1.59 eV below the conduction-band bottom. No positive state was found to be stable in the gap.", "Counting from the valence-band top, the study from r²SCAN+rVV10's energies, in the same gap, has (0/−1) not settled.", "At a charge of −1, it has 6 S at 2.60 Å, where W had 6 S at 2.41 Å. At a charge of 0, with one unpaired electron and 81% of the atoms' spin on six W, it has 6 S at 2.60 Å, where W had 6 S at 2.41 Å.", "At a charge of 0 a carrier has a wide orbital, which in so small a cell gains up to 0.15 eV too much by exchange with itself, so it may be bound that much less.", "The 4f electrons of Tb are held in the core, so any band edge, level or trapping that they would bring is left out. Not every starting structure settled in the search for a distortion that traps a hole at a charge of −1, so a lower state at a charge of 0 may have been missed."]}, "run_times": {"this_property": ["Our DFT code, r²SCAN single point, 2 runs (3 atoms): 2 s (196 k-points) and 3 s (722 k-points) on 4 vCPUs (AMD EPYC).", "Our DFT code, r²SCAN single point with band energies, 3 runs (3 atoms): from 3 s (196 k-points, bands at 37 k-points) to 4 s (196 k-points, bands at 151 k-points) on 4 vCPUs (AMD EPYC), summing to 10 s.", "Our DFT code, HSE06 single point with band energies (3 atoms, 432 k-points, bands at 2 k-points): 15 s on 16 vCPUs (AMD EPYC).", "Our DFT code, r²SCAN DFPT Γ-point phonons, permittivity and Born charges with their ground state (3 atoms, 338 k-points, further k-points of its own for the field's response): 11 s on 4 vCPUs (AMD EPYC).", "pydefect, finite-size charge corrections, 9 runs: 2 s each on 4 vCPUs (AMD EPYC), summing to 18 s.", "Our DFT code, HSE06 single point of the perfect supercell for the step to the valence-band top (48 atoms, 1 k-point): 11 s on 16 vCPUs (Intel Xeon).", "Our DFT code, HSE06 single point with band edges for the step to the valence-band top (3 atoms, 324 k-points): 8 s on 16 vCPUs (Intel Xeon).", "Its runs, timed or not, include those on the perfect crystal, and the semilocal search for the defect's structures."]}}